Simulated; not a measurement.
{"material": "amorphous Al₆₈P₁₄Si₁₁B₇ oxide", "family": "silicate glasses and oxynitrides", "design": {"base": "Al", "second": "Si", "second_percent": 11, "third": "B", "third_percent": 7, "fourth": "P", "fourth_percent": 14, "nitrogen": 0}, "nominal_atomic_percent": {"Al": 25.23, "B": 2.6, "O": 62.89, "P": 5.19, "Si": 4.08}, "method": "One cell of this glass, which learned potentials quenched from the melt and DFT then relaxed. One cell's values scatter about the glass's. Springs kept the hot anions from pairing. So fast a quench leaves more disorder than a real glass has, and the composition may really crystallise or unmix. VASP then calculated the cells in r²SCAN+rVV10 at one k-point, without spin. A cell counts as relaxed if no force is over 0.15 eV/Å. A learned potential proposes how the ions follow a strain or a field, and directions in which it slides are pinned. That can leave one cell's modulus a fifth too high. The moduli are Voigt's averages, an upper bound. Neighbours are counted within 1.32 times the cation's usual distance to its three nearest anions, and their means are over the cations. The mean bond length averages each kind of bond's median. The formation energy is from the elements' crystals and molecules, whose runs had their own cutoff and k-meshes, with no correction. The electrons' responses are plain r²SCAN's. The spectrum is of independent electrons on a finer mesh, with the empty bands raised by HSE06's shift. Tauc's line is fitted where α is 30,000 to 200,000 per cm, and no gap is given where it ends well below the cells' lowest transitions. The index is at 633 nm, from ε∞ in a finite field, with that spectrum's dispersion.", "check_against_measurements": {"summary": "Against measurements on dense films and bulk glasses of oxides and oxynitrides, this method's mean error, and its root-mean-square error in a change, were: density 1% low and 5% (45 cases); Young's modulus 18% low and 21% (29 cases); index 1% high and 3% (34 cases); dielectric constant κ 3% low and 37% (76 cases); Tauc gap 13% low and 23% (31 cases, and 1 with no value). Over amorphous materials of all sorts, they were 1% high and 2% for 50 bond lengths, and 1% high and 13% for 53 coordination numbers. No formation energy or thermal conductivity was compared.", "properties": {"density": {"bar": "met", "least_change_taken_as_resolved": "12%"}, "Young's modulus": {"bar": "missed, with an error in a change of 21% (23% among films), against a bar of 11% and 64% for predicting no change", "least_change_taken_as_resolved": "26%"}, "refractive index": {"bar": "missed, with an error in a change of 4.1% among films, against a bar of 3.5% and 19% for predicting no change", "least_change_taken_as_resolved": "7%"}, "dielectric constant κ": {"bar": "missed, with an error in a change of 37% (45% among films), against a bar of 15% and 90% for predicting no change", "least_change_taken_as_resolved": "57%"}, "Tauc gap": {"bar": "missed, with an error in a change of 23%, against a bar of 9% and 39% for predicting no change", "least_change_taken_as_resolved": "26%"}, "mean bond length": {"bar": "missed, with an error in a change of 2.7% among films, against a bar of 2% and 22% for predicting no change", "least_change_taken_as_resolved": "4%"}, "mean coordination number": {"bar": "missed, with an error in a change of 13% (15% among films), against a bar of 10% and 69% for predicting no change", "least_change_taken_as_resolved": "17%"}}}, "atoms_in_the_cell": {"Al": 26, "B": 3, "O": 64, "P": 5, "Si": 4}, "density_g_per_cm3": 2.718, "youngs_modulus_gpa": 100.762, "mean_coordination": 4.132, "mean_bond_length_angstrom": 1.717, "formation_energy_ev_per_atom": -3.002, "static_dielectric_constant": 6.068, "refractive_index": 1.58, "tauc_gap_ev": 6.219, "bulk_modulus_gpa": 70.063, "shear_modulus_gpa": 39.975, "electronic_dielectric_constant": 2.466, "hse06_gap_between_levels_at_gamma_ev": 5.619, "failures": [], "structure_from_the_learned_potential": {"cubic_cell_side_angstrom": 10.739, "positions_angstrom": {"Al": [[9.19, 9.661, 0.85], [6.517, 8.163, 6.902], [3.124, 2.112, 3.241], [5.59, 6.668, 2.801], [6.683, 0.407, 10.197], [3.407, 0.203, 4.982], [9.965, 4.19, 1.048], [0.451, 4.651, 9.484], [9.075, 6.866, 2.141], [8.227, 5.56, 9.932], [7.89, 8.064, 4.513], [2.683, 6.612, 4.32], [2.33, 3.418, 8.205], [7.313, 3.014, 8.074], [0.287, 8.597, 3.333], [10.287, 2.062, 7.983], [8.924, 1.949, 10.574], [6.973, 5.115, 4.847], [4.611, 2.359, 6.312], [9.232, 3.849, 5.681], [1.234, 7.453, 6.27], [1.316, 1.99, 10.547], [3.647, 5.835, 9.611], [3.293, 8.861, 10.091], [8.169, 2.54, 3.04], [4.047, 5.19, 6.547]], "B": [[5.072, 4.611, 1.086], [4.736, 8.341, 4.724], [6.03, 5.532, 8.254]], "O": [[4.688, 5.178, 8.242], [10.463, 9.914, 4.783], [4.075, 1.918, 4.712], [4.116, 5.068, 0.32], [0.798, 3.682, 0.279], [7.856, 9.772, 4.174], [8.062, 3.795, 4.297], [6.54, 9.276, 10.341], [8.896, 2.926, 7.168], [3.153, 0.359, 3.123], [2.826, 6.44, 6.12], [0.137, 3.979, 5.052], [5.916, 3.521, 0.649], [5.417, 0.675, 8.979], [8.088, 8.243, 1.282], [10.599, 6.516, 6.691], [7.162, 6.537, 3.676], [5.33, 5.118, 5.375], [10.118, 8.772, 10.391], [3.92, 9.291, 5.078], [10.427, 1.592, 9.723], [8.811, 6.528, 8.573], [5.685, 7.891, 1.562], [6.328, 6.648, 7.608], [10.616, 4.627, 2.694], [1.588, 0.873, 1.099], [8.739, 5.547, 1.074], [5.362, 5.067, 2.33], [4.252, 0.642, 6.792], [0.1, 6.303, 10.153], [9.839, 9.955, 2.442], [0.562, 3.516, 8.011], [8.24, 7.939, 6.334], [1.069, 9.041, 6.883], [9.089, 1.381, 3.925], [4.121, 2.6, 1.93], [9.373, 4.132, 9.924], [2.514, 2.141, 9.311], [6.956, 4.66, 8.822], [1.29, 7.617, 4.478], [9.439, 7.6, 3.694], [0.008, 7.401, 1.597], [7.583, 1.915, 9.421], [4.121, 7.456, 9.62], [2.194, 5.062, 8.972], [6.145, 2.804, 6.859], [3.436, 9.877, 8.619], [8.332, 0.295, 0.303], [3.349, 3.549, 6.77], [4.268, 7.309, 3.83], [2.117, 5.065, 3.785], [1.743, 8.099, 10.529], [5.744, 1.005, 0.814], [6.466, 2.26, 2.794], [1.83, 0.504, 5.563], [3.541, 9.864, 0.73], [8.963, 2.751, 1.448], [10.441, 0.635, 7.045], [5.701, 9.489, 7.546], [6.882, 6.741, 10.425], [1.51, 2.776, 3.33], [1.619, 9.226, 2.44], [6.018, 8.182, 5.191], [8.345, 5.396, 6.092]], "P": [[0.897, 4.116, 3.715], [4.666, 10.518, 8.029], [5.571, 2.291, 1.554], [6.715, 8.036, 0.443], [0.352, 7.65, 0.067]], "Si": [[9.22, 10.544, 3.861], [2.452, 10.403, 1.774], [9.046, 6.619, 7.024], [0.622, 10.41, 6.167]]}}, "structure_relaxed_by_dft": {"cubic_cell_side_angstrom": 10.735, "positions_angstrom": {"Al": [[9.186, 9.651, 0.85], [6.518, 8.169, 6.89], [3.122, 2.104, 3.238], [5.585, 6.664, 2.812], [6.684, 0.403, 10.197], [3.401, 0.205, 4.989], [9.96, 4.187, 1.04], [0.451, 4.654, 9.478], [9.07, 6.86, 2.141], [8.224, 5.562, 9.928], [7.894, 8.064, 4.509], [2.677, 6.62, 4.315], [2.325, 3.418, 8.193], [7.307, 3.015, 8.074], [0.282, 8.59, 3.335], [10.28, 2.06, 7.982], [8.918, 1.938, 10.571], [6.98, 5.114, 4.85], [4.604, 2.359, 6.311], [9.236, 3.851, 5.688], [1.237, 7.445, 6.276], [1.318, 1.985, 10.542], [3.645, 5.825, 9.601], [3.298, 8.853, 10.096], [8.172, 2.551, 3.04], [4.052, 5.194, 6.536]], "B": [[5.067, 4.606, 1.076], [4.73, 8.347, 4.723], [6.036, 5.54, 8.249]], "O": [[4.69, 5.181, 8.232], [10.459, 9.909, 4.782], [4.06, 1.919, 4.715], [4.101, 5.039, 0.304], [0.798, 3.674, 0.277], [7.855, 9.77, 4.168], [8.076, 3.808, 4.294], [6.532, 9.268, 10.344], [8.889, 2.924, 7.168], [3.142, 0.352, 3.129], [2.831, 6.446, 6.117], [0.137, 3.969, 5.042], [5.917, 3.51, 0.643], [5.411, 0.663, 8.988], [8.088, 8.233, 1.277], [10.601, 6.499, 6.692], [7.165, 6.533, 3.678], [5.332, 5.123, 5.363], [10.12, 8.775, 10.385], [3.912, 9.293, 5.087], [10.422, 1.593, 9.721], [8.81, 6.543, 8.58], [5.688, 7.881, 1.568], [6.325, 6.664, 7.611], [10.611, 4.618, 2.684], [1.58, 0.859, 1.094], [8.737, 5.547, 1.07], [5.356, 5.072, 2.317], [4.244, 0.647, 6.805], [0.112, 6.308, 10.14], [9.837, 9.944, 2.44], [0.555, 3.517, 8.004], [8.241, 7.937, 6.328], [1.051, 9.031, 6.894], [9.097, 1.389, 3.915], [4.127, 2.58, 1.928], [9.377, 4.14, 9.92], [2.505, 2.133, 9.293], [6.963, 4.664, 8.816], [1.285, 7.623, 4.486], [9.441, 7.592, 3.692], [0.002, 7.402, 1.589], [7.575, 1.913, 9.419], [4.122, 7.446, 9.629], [2.191, 5.056, 8.964], [6.137, 2.809, 6.861], [3.443, 9.86, 8.617], [8.33, 0.288, 0.303], [3.349, 3.558, 6.764], [4.258, 7.313, 3.825], [2.097, 5.079, 3.786], [1.741, 8.107, 10.524], [5.755, 1.0, 0.822], [6.473, 2.269, 2.788], [1.826, 0.5, 5.576], [3.55, 9.849, 0.741], [8.954, 2.748, 1.441], [10.421, 0.634, 7.044], [5.7, 9.497, 7.529], [6.877, 6.736, 10.423], [1.519, 2.785, 3.319], [1.617, 9.207, 2.437], [6.02, 8.186, 5.181], [8.343, 5.391, 6.101]], "P": [[0.894, 4.116, 3.707], [4.666, 10.512, 8.029], [5.577, 2.287, 1.553], [6.71, 8.026, 0.446], [0.354, 7.651, 0.063]], "Si": [[9.221, 10.546, 3.858], [2.449, 10.39, 1.778], [9.046, 6.62, 7.027], [0.611, 10.402, 6.171]]}}, "run_times": ["melt and quench on the learned potential PET-MAD-S 1.6 (with VASP's single points, to correct its pressure), 6 runs (97 to 103 atoms): 6,734 to 9,221 s each on 4 vCPUs (AMD EPYC).", "r²SCAN+rVV10 relaxation in VASP, 6 runs (97 to 103 atoms): 268 to 539 s each on 16 vCPUs (AMD EPYC).", "r²SCAN response to a field in VASP, 4 runs (97 to 103 atoms): 536 to 1,740 s each on 16 vCPUs (AMD EPYC, Intel Xeon).", "r²SCAN+rVV10 force constants in VASP, 4 runs (97 to 103 atoms): 376 to 619 s each on 16 vCPUs (AMD EPYC, Intel Xeon).", "r²SCAN+rVV10 elastic constants in VASP, 6 runs (97 to 103 atoms): 631 to 870 s each on 16 vCPUs (AMD EPYC, Intel Xeon).", "HSE06 levels in VASP, 4 runs (97 to 103 atoms): 114 to 129 s each on 16 vCPUs (AMD EPYC, Intel Xeon).", "r²SCAN optical spectrum in VASP, 4 runs (97 to 103 atoms): 539 to 1,011 s each on 16 vCPUs (AMD EPYC)."]}